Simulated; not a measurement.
{"material": "amorphous SiO₂/largely crystalline HfO₂ with an oxide layer of 75% Zr and 25% Pr", "family": "dipole layers between amorphous silica and largely crystalline hafnia", "design": {"dopant": "Pr", "codopant": "Zr", "share": 75}, "added_cations_1e14_per_cm2": {"Pr": 1.81, "Zr": 5.44}, "method": "Learned potentials made this structure. NEP89 quenched the two films, and PET-MAD relaxed them, and then, with every mass set to 25 u, melted the middle of the stack at 5000 K, held it at 3200 K for 4.5 ps, cooled it to 1400 K in 9 ps and then to 100 K, and relaxed it. r²SCAN in our DFT code at 500 eV (PAW, Γ point, dipole correction) then relaxed it for up to 12 steps, towards 0.12 eV/Å. Atoms tagged 0 stayed where the potentials put them, and those tagged 2 moved as one body. The undoped stacks' and crystalline oxides' values were calculated beforehand in our DFT code, with the same PAW files. A threshold shift is the vacuum step of a blank, which is the same stack with a layer of HfO₂, less this stack's. The learned potential is poor for open 4f shells, so it melted La in place of Pr, and only the DFT relaxation tells the two apart. There Pr is trivalent, with its 4f electrons held in the core, so their levels are left out of the gap.", "check_against_measurements": "This method missed its check: for six elements, differences between mean shifts were 0.32 V off, where 0.25 was allowed and predicting no change gives 0.44. That supports a large change's direction, and not its size. The other quantities are unchecked. No measured shift was compared for Pr. No measured shift was compared for Zr.", "limits": "There is no silicon channel, gate metal or fixed charge, and the layer was put at the interface by hand. The potentials have no explicit long-range electrostatics. PET-MAD's energies favour large dipoles more than r²SCAN's do, so it probably exaggerates differences between layers. The slab's free faces can set its gap. The melt's height is fixed by an assumed volume for each oxide, which the added thickness mostly repeats.", "note": "This is one small glass. Its step scatters from glass to glass by 0.6 to 1.2 V, depending on the layer, so only the mean of many is a prediction. A state's shares are as our DFT code divides it among the atoms, and another division would give other shares.", "caution": "Some of these results are doubtful; see the notes after them.", "zero_of_the_shifts": "The blank only adds HfO₂ to HfO₂, which should shift nothing, yet its vacuum step lies 0.26 ± 0.05 V from that of the stack with no layer, for an unknown cause. So the zero of these shifts is unsure by about that much, and those from the blank were mostly more negative than the measured ones.", "threshold_shift_of_all_cells_V": {"mean": -0.261, "standard_error": 0.068, "cells": 128, "mean_from_the_stack_with_no_layer": 0.004}, "r2SCAN": {"vacuum_step_hafnia_less_silica_eV": -1.095, "slab_gap_eV": 4.4, "highest_filled_state_shares": {"O": 0.93, "Si": 0.0, "Hf": 0.02, "Zr": 0.02, "Pr": 0.03}, "lowest_empty_state_shares": {"O": 0.37, "Si": 0.0, "Hf": 0.21, "Zr": 0.4, "Pr": 0.02}, "threshold_shift_V": -0.582, "largest_force_left_eV_per_angstrom": 1.863, "dopants": {"Pr": {"effective_coordination_number": 4.37, "oxygen_bond_angstrom": 2.363, "share_of_its_oxygens_on_Si": 0.12, "share_of_its_oxygens_on_Hf": 0.5}, "Zr": {"effective_coordination_number": 4.7, "oxygen_bond_angstrom": 2.046, "share_of_its_oxygens_on_Si": 0.38, "share_of_its_oxygens_on_Hf": 0.38}}, "Si_O_Si_bridges": 44, "oxygens_on_one_Si": 8, "O_O_bonds": 0}, "structure_from_the_learned_potentials": {"cell_angstrom": [10.5, 10.5, 29.0], "elements": "O O O O Si O O Si Si Si O O Si O O O O Si Si O O O O O Si Si O Si O O O O O Si Si Si O Si Si Si Si O O O O O O Si O O O O O O O O O O Si Si Si O O Si O O Si O O O Si O O O Hf O O Hf O O O Hf O O Hf O Hf Hf O O O O Hf Hf Hf O O O Hf Hf O O O O O O O Hf Hf Hf Hf O O Hf Hf O O O O Hf O O Hf Hf O Hf O Hf O O O Hf O O O O O O Hf O O O O O Zr O O O O O Zr O O Zr Zr O O Zr O O O Pr O Zr O Pr O", "tags": "01001011111001110110111010011010100000000111001001101010000100000110111021211212122221222112111221122222221111111222111112112112121212122222121111111111111111111111111", "positions_angstrom": [[6.782, 2.084, 7.289], [7.859, 6.114, 14.539], [2.41, 1.189, 8.087], [6.141, 0.869, 5.05], [0.865, 6.965, 11.92], [6.708, 7.78, 6.318], [6.74, 7.188, 10.132], [8.307, 9.062, 11.753], [10.266, 5.095, 9.619], [5.622, 10.322, 10.95], [4.311, 5.421, 14.593], [4.824, 8.987, 5.171], [7.979, 6.825, 6.736], [3.791, 3.199, 12.224], [4.514, 6.482, 9.22], [0.715, 6.114, 10.506], [10.348, 5.186, 7.972], [2.318, 0.474, 9.512], [8.256, 7.171, 9.621], [9.706, 1.882, 7.692], [9.004, 8.346, 10.457], [4.268, 8.646, 14.394], [8.777, 5.666, 9.942], [5.014, 4.557, 7.487], [3.677, 1.582, 12.023], [10.426, 5.354, 6.356], [1.465, 5.712, 5.904], [10.342, 2.042, 10.804], [2.168, 9.409, 9.116], [2.702, 5.34, 8.182], [10.454, 3.556, 10.183], [10.083, 3.88, 5.8], [1.06, 0.966, 10.4], [9.359, 0.531, 8.526], [7.016, 2.098, 5.677], [4.957, 0.007, 5.778], [5.346, 5.989, 5.228], [6.513, 0.741, 8.147], [1.21, 9.049, 7.81], [5.143, 7.518, 5.838], [9.977, 2.309, 6.146], [7.11, 10.018, 11.401], [7.689, 7.879, 12.69], [10.441, 1.851, 12.389], [9.336, 6.486, 5.861], [7.905, 10.429, 8.165], [3.483, 0.979, 10.496], [2.366, 6.455, 7.055], [0.948, 1.643, 5.811], [4.863, 8.83, 10.76], [5.886, 0.786, 9.644], [7.331, 5.355, 6.925], [2.109, 6.376, 12.742], [8.602, 1.874, 5.337], [4.555, 4.033, 10.079], [1.222, 7.476, 7.6], [6.362, 3.542, 5.276], [3.753, 7.246, 6.701], [2.174, 0.802, 6.491], [5.168, 7.213, 10.487], [5.979, 4.816, 6.206], [10.334, 9.829, 8.085], [5.356, 10.391, 7.376], [4.13, 4.898, 8.803], [1.809, 9.721, 6.462], [4.696, 6.146, 11.698], [4.795, 4.438, 11.685], [3.577, 0.885, 5.67], [9.184, 1.171, 10.024], [6.103, 4.253, 12.591], [8.73, 7.203, 13.714], [8.545, 7.534, 8.056], [7.705, 5.562, 22.124], [4.221, 1.695, 18.364], [2.453, 6.681, 22.42], [2.477, 6.952, 20.337], [2.374, 9.463, 19.864], [9.455, 1.43, 22.422], [9.432, 9.385, 19.942], [7.703, 8.088, 21.932], [9.488, 4.169, 20.099], [4.203, 4.098, 23.52], [4.195, 2.841, 21.937], [5.954, 8.054, 23.883], [2.453, 1.432, 22.422], [7.669, 6.52, 18.503], [5.956, 6.68, 22.415], [4.203, 9.347, 23.518], [2.456, 5.247, 23.95], [1.837, 7.327, 15.648], [10.048, 6.739, 12.913], [0.7, 8.088, 21.934], [7.709, 8.165, 19.777], [2.54, 0.462, 18.386], [4.235, 3.064, 19.834], [5.957, 5.246, 23.944], [0.702, 2.838, 21.939], [6.05, 9.412, 19.867], [5.824, 0.416, 18.463], [5.955, 1.43, 22.42], [9.454, 2.802, 23.892], [2.451, 8.054, 23.89], [5.954, 10.494, 23.947], [2.455, 10.496, 23.948], [4.203, 0.315, 22.128], [7.703, 2.838, 21.936], [6.066, 4.178, 19.794], [9.607, 5.538, 18.552], [7.775, 3.002, 19.811], [0.725, 2.991, 19.822], [4.187, 8.362, 19.781], [6.195, 0.646, 16.5], [9.024, 8.276, 14.947], [0.704, 9.343, 23.519], [7.704, 9.342, 23.517], [9.455, 10.493, 23.948], [4.071, 4.425, 18.235], [4.193, 9.669, 18.123], [5.862, 6.928, 20.221], [9.509, 0.331, 18.499], [9.495, 6.873, 20.228], [7.705, 0.313, 22.13], [2.443, 5.602, 18.766], [5.688, 5.699, 18.463], [9.453, 8.051, 23.886], [0.705, 8.284, 19.816], [7.708, 1.409, 18.485], [7.706, 4.096, 23.517], [5.924, 1.696, 20.273], [9.453, 5.245, 23.946], [9.266, 0.714, 16.527], [0.705, 4.095, 23.523], [2.447, 4.209, 20.198], [5.953, 2.806, 23.888], [4.065, 6.943, 18.343], [0.705, 0.312, 22.129], [0.706, 5.56, 22.13], [2.453, 2.805, 23.894], [9.456, 6.679, 22.417], [4.195, 8.09, 21.934], [9.519, 1.637, 20.239], [4.203, 5.564, 22.129], [0.595, 9.466, 17.871], [1.171, 8.568, 11.812], [0.776, 10.334, 12.681], [0.753, 9.919, 14.656], [7.85, 9.008, 17.837], [6.19, 6.084, 16.509], [0.839, 6.86, 18.422], [9.255, 3.083, 15.421], [3.241, 7.0, 14.243], [8.146, 3.896, 17.929], [0.682, 1.577, 18.27], [7.763, 7.382, 16.506], [7.818, 2.353, 16.465], [9.385, 9.871, 12.574], [6.282, 3.16, 15.44], [6.178, 4.859, 14.558], [9.559, 6.684, 16.765], [0.809, 4.347, 18.213], [2.45, 1.685, 20.202], [4.398, 0.24, 15.069], [5.076, 0.722, 12.259], [0.346, 8.438, 16.068], [2.625, 0.983, 13.096], [0.531, 1.788, 15.585], [2.578, 0.762, 16.387]]}, "structure_after_r2SCAN": {"cell_angstrom": [10.5, 10.5, 29.0], "elements": "O O O O Si O O Si Si Si O O Si O O O O Si Si O O O O O Si Si O Si O O O O O Si Si Si O Si Si Si Si O O O O O O Si O O O O O O O O O O Si Si Si O O Si O O Si O O O Si O O O Hf O O Hf O O O Hf O O Hf O Hf Hf O O O O Hf Hf Hf O O O Hf Hf O O O O O O O Hf Hf Hf Hf O O Hf Hf O O O O Hf O O Hf Hf O Hf O Hf O O O Hf O O O O O O Hf O O O O O Zr O O O O O Zr O O Zr Zr O O Zr O O O Pr O Zr O Pr O", "tags": "01001011111001110110111010011010100000000111001001101010000100000110111021211212122221222112111221122222221111111222111112112112121212122222121111111111111111111111111", "positions_angstrom": [[6.782, 2.084, 7.289], [8.321, 5.466, 14.16], [2.41, 1.189, 8.087], [6.141, 0.869, 5.05], [1.17, 6.839, 11.667], [6.708, 7.78, 6.318], [6.81, 7.108, 10.054], [8.459, 8.889, 11.823], [10.345, 5.028, 9.594], [5.759, 10.153, 10.975], [4.87, 4.849, 14.3], [4.824, 8.987, 5.171], [7.979, 6.825, 6.736], [4.01, 3.049, 12.19], [4.505, 6.437, 9.285], [0.947, 5.984, 10.299], [10.348, 5.186, 7.972], [2.416, 0.43, 9.488], [8.344, 7.143, 9.617], [9.706, 1.882, 7.692], [9.061, 8.358, 10.408], [4.839, 8.116, 13.982], [8.9, 5.664, 9.996], [5.014, 4.557, 7.487], [3.77, 1.452, 12.005], [10.426, 5.354, 6.356], [1.465, 5.712, 5.904], [10.417, 1.979, 10.81], [2.235, 9.381, 9.066], [2.702, 5.34, 8.182], [10.51, 3.485, 10.173], [10.083, 3.88, 5.8], [1.168, 0.913, 10.403], [9.359, 0.531, 8.526], [7.016, 2.098, 5.677], [4.957, 0.007, 5.778], [5.346, 5.989, 5.228], [6.513, 0.741, 8.147], [1.21, 9.049, 7.81], [5.143, 7.518, 5.838], [9.977, 2.309, 6.146], [7.177, 9.783, 11.582], [7.995, 7.554, 12.597], [10.495, 1.715, 12.373], [9.336, 6.486, 5.861], [7.905, 10.429, 8.165], [3.598, 0.921, 10.451], [2.366, 6.455, 7.055], [0.948, 1.643, 5.811], [4.95, 8.704, 10.783], [6.014, 0.666, 9.707], [7.331, 5.355, 6.925], [2.532, 6.466, 12.377], [8.602, 1.874, 5.337], [4.603, 3.945, 9.992], [1.222, 7.476, 7.6], [6.362, 3.542, 5.276], [3.753, 7.246, 6.701], [2.174, 0.802, 6.491], [5.283, 7.104, 10.513], [5.979, 4.816, 6.206], [10.334, 9.829, 8.085], [5.356, 10.391, 7.376], [4.13, 4.898, 8.803], [1.809, 9.721, 6.462], [5.024, 5.932, 11.705], [5.049, 4.204, 11.579], [3.577, 0.885, 5.67], [9.245, 1.113, 10.039], [6.48, 3.865, 12.229], [9.088, 6.705, 13.458], [8.545, 7.534, 8.056], [8.491, 4.415, 21.806], [5.047, 0.559, 18.055], [3.239, 5.534, 22.103], [3.256, 5.833, 20.038], [3.157, 8.346, 19.545], [10.241, 0.282, 22.104], [10.178, 8.253, 19.634], [8.488, 6.941, 21.614], [10.103, 3.007, 19.274], [4.989, 2.95, 23.203], [4.981, 1.694, 21.62], [6.739, 6.907, 23.566], [3.238, 0.285, 22.104], [8.527, 5.329, 18.182], [6.741, 5.533, 22.098], [4.988, 8.2, 23.201], [3.242, 4.1, 23.633], [2.317, 6.94, 15.181], [10.412, 6.403, 12.632], [1.486, 6.94, 21.617], [8.454, 7.001, 19.477], [3.344, -0.625, 18.105], [4.975, 1.934, 19.555], [6.742, 4.099, 23.626], [1.487, 1.691, 21.622], [6.801, 8.274, 19.61], [6.636, -0.78, 18.151], [6.74, 0.283, 22.103], [10.24, 1.655, 23.574], [3.237, 6.907, 23.572], [6.739, 9.347, 23.629], [3.24, 9.349, 23.63], [4.989, -0.832, 21.811], [8.489, 1.691, 21.619], [6.694, 3.09, 19.835], [10.634, 4.66, 18.03], [8.363, 1.887, 19.496], [1.448, 1.931, 19.488], [4.959, 7.202, 19.455], [6.927, -0.37, 16.151], [9.46, 7.6, 14.802], [1.489, 8.196, 23.201], [8.49, 8.195, 23.2], [10.24, 9.346, 23.631], [4.888, 3.264, 17.975], [4.969, 8.554, 17.831], [6.714, 5.792, 19.908], [10.253, -0.718, 18.251], [10.39, 5.719, 19.862], [8.49, -0.834, 21.812], [3.303, 4.496, 18.467], [6.574, 4.4, 18.238], [10.238, 6.904, 23.569], [1.485, 7.212, 19.512], [8.459, 0.303, 18.144], [8.491, 2.949, 23.199], [6.714, 0.53, 19.939], [10.238, 4.098, 23.628], [10.094, -0.366, 16.252], [1.49, 2.948, 23.206], [3.188, 3.096, 19.899], [6.738, 1.658, 23.571], [4.847, 5.811, 18.045], [1.49, -0.836, 21.811], [1.491, 4.413, 21.812], [3.238, 1.658, 23.576], [10.241, 5.532, 22.099], [4.981, 6.943, 21.617], [10.281, 0.538, 19.968], [4.988, 4.417, 21.812], [1.306, 8.434, 17.61], [1.196, 8.45, 11.489], [0.91, 10.186, 12.435], [1.264, 9.546, 14.266], [8.454, 7.949, 17.606], [6.862, 5.029, 16.23], [1.751, 5.824, 18.045], [9.846, 2.339, 15.649], [3.806, 6.51, 13.92], [7.883, 2.607, 17.629], [1.445, 0.528, 18.002], [8.44, 6.327, 16.261], [8.291, 1.307, 16.151], [9.502, 9.7, 12.68], [6.872, 2.164, 14.914], [6.672, 4.078, 14.312], [10.291, 5.717, 16.367], [1.739, 3.259, 17.777], [3.219, 0.573, 19.879], [5.09, -0.298, 14.746], [5.138, 0.527, 12.278], [0.836, 8.105, 15.6], [2.669, 0.936, 13.048], [1.268, 1.169, 15.605], [3.259, -0.175, 16.137]]}, "notes_on_the_results": {"known_limit": "Where our DFT code holds a lanthanide's 4f shell in the core, it uses pslibrary's PAW files with an added f projector. That projector was set by agreement with VASP, so a repeat in VASP isn't wholly independent. "}, "run_times": ["melt and quench of 2 cells with the learned potential PET-MAD, 64 runs (167 atoms): 2,138 to 7,939 s each on 4 vCPUs (AMD EPYC, Intel Xeon).", "r²SCAN relaxation in our DFT code, 128 runs (167 atoms): 136 to 1,283 s each on 16 vCPUs (AMD EPYC, Intel Xeon).", "HSE06 single point in our DFT code, 4 runs (167 atoms): 531 to 1,352 s each on 16 vCPUs (AMD EPYC, Intel Xeon)."]}